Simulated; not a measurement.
{"formula": "Ge(NH2)2F2", "space_group": "C2/m", "property": "spin–orbit splittings at the band edges", "method": {"name": "r²SCAN with spin–orbit coupling", "program": "dft", "known_error": "In our tests on 11 semiconductors with no atom heavier than tellurium, r²SCAN's split-off energies were typically 5% under the measured ones (in Carrier and Wei, arXiv:cond-mat/0403409), while its gaps are usually too narrow, and its spin splittings have had only one test against measurement (Sakano et al., arXiv:1205.3005)."}, "notes": ["The bands, and so the gap, were made self-consistent with spin–orbit coupling, with no atom moved.", "The crystal has an inversion, which with time reversal keeps every level twofold, so no band's spins are split.", "Coordinates of k are in the reciprocal axes of the conventional cell.", "The remaining notes are on the crystal's structure and ground state.", "The gap in r²SCAN+rVV10 is typically 20 to 30% too narrow, by our tests."], "values": {"r²SCAN_gap_without_the_coupling_eV": 4.75, "r²SCAN_gap_with_the_coupling_eV": 4.75, "valence_top_at": "zone-boundary point k = (1, 0, 0)", "conduction_bottom_at": "Γ", "valence_spin_splitting_meV": 0, "valence_spin_splitting_coefficient_α_eV_Å": 0, "conduction_spin_splitting_meV": 0, "conduction_spin_splitting_coefficient_α_eV_Å": 0}, "structure": {"cell": {"a": 10.311, "b": 2.967, "c": 4.879, "beta": 105.76}, "sites": [["Ge", "2a", 0, 0, 0], ["N", "4i", 0.3957, 0, 0.7788], ["H", "4i", 0.2979, 0, 0.7885], ["H", "4i", 0.3963, 0, 0.5702], ["F", "4i", 0.1136, 0, 0.7675]], "relaxed_in": "r²SCAN+rVV10", "starting_structure": "a calculated one, made by putting other elements into a structure from the Materials Project or the Crystallography Open Database and relaxing it with the learned potential PET-OMat"}, "ground_state": {"method": "r²SCAN+rVV10", "program": "dft", "energy_above_hull_meV_per_atom": 0, "magnetic_order": "none"}, "notes_on_the_results": {"notes": ["Without the coupling, neither edge is a threefold level that lies clear of the other bands, so no split-off energy is given."]}, "run_times": {"this_property": ["r²SCAN single point, 2 runs (9 atoms): 7 s (135 k-points) and 8 s (540 k-points) on 4 vCPUs (Intel Xeon).", "r²SCAN single point with band energies, 2 runs (9 atoms, 135 k-points): 4 s (bands at 10 k-points) and 11 s (bands at 241 k-points) on 4 vCPUs (Intel Xeon).", "r²SCAN+SOC single point with band energies (9 atoms, 135 k-points, with a search for the band edges over many further k-points): 6 s on 16 vCPUs (Intel Xeon).", "Together these used 3.6 vCPU-minutes."]}}